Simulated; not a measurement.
{"formula": "NaPO3", "space_group": "P-1", "property": "point defect", "of": {"defect": "Cl on O's site", "site": ["O", "2i", 0.1271, 0.7334, 0.5099]}, "method": {"name": "r²SCAN supercell at one k-point, searched from several starting structures in PBEsol, corrected for its size, and set against HSE06's band edges", "program": "VASP 6.6.1, with our DFT code for the band edges and the permittivity, and pydefect 0.10.1 for the correction"}, "notes": ["The remaining notes are on the crystal's structure and ground state.", "The gap in r²SCAN is typically 20 to 30% too narrow, by our tests."], "caution": "Some of these results are doubtful; see the notes after them.", "structure": {"cell": {"a": 7.017, "b": 7.066, "c": 7.832, "alpha": 93.61, "beta": 103.12, "gamma": 90.01}, "sites": [["Na", "2i", 0.0551, 0.2516, 0.2799], ["Na", "2i", 0.256, 0.4769, 0.0148], ["Na", "2i", 0.4215, 0.7434, 0.7017], ["P", "2i", 0.0405, 0.7369, 0.3187], ["P", "2i", 0.2806, 0.9461, 0.1162], ["P", "2i", 0.3792, 0.2644, 0.6784], ["O", "2i", 0.0431, 0.5623, 0.2016], ["O", "2i", 0.1271, 0.7334, 0.5099], ["O", "2i", 0.132, 0.9133, 0.2424], ["O", "2i", 0.1772, 0.1839, 0.7105], ["O", "2i", 0.2424, 0.8062, 0.962], ["O", "2i", 0.2755, 0.1541, 0.0956], ["O", "2i", 0.3658, 0.2694, 0.4873], ["O", "2i", 0.4415, 0.4381, 0.7968], ["O", "2i", 0.4893, 0.9124, 0.247]], "relaxed_in": "r²SCAN", "starting_structure": "a calculated one from the Materials Project"}, "values": {"host_band_gap_eV": 7.2, "stable_charges": [1, -1], "transition_levels": [{"charges": "+1/-1", "above_valence_band_eV": 4.4, "below_conduction_band_eV": 2.8}], "formation_energy_with_fermi_level_at_valence_band_top_eV": {"+1": -1.9, "0": 2.62, "-1": 6.9}, "formation_energy_with_fermi_level_in_mid_gap_eV": 1.7, "growth_for_these_energies": {"favours_the_defect": "most", "chemical_potentials_from_elements_at_0_K_eV": {"Cl": -1.2, "O": -3.01}, "in_equilibrium_with": ["Cl₂ gas at 1000 K and 1 bar", "elemental P", "solid NaCl from the Materials Project"]}, "capture_of_a_carrier": {"charge_before": -1, "captures": "hole", "zero_phonon_line_eV": 4.28, "relaxation_energy_eV": 1.83, "mean_phonon_energy_meV": 65, "huang_rhys_factor": 28.1, "classical_barrier_to_nonradiative_capture_eV": 0.82, "emission_peak_if_radiative_eV": 2.45, "emission_width_at_300_K_eV": 0.88}}, "ground_state": {"method": "r²SCAN", "program": "our DFT code", "energy_above_hull_meV_per_atom": 0, "magnetic_order": "none"}, "notes_on_the_results": {"notes": ["Charges from +1 to −1 were calculated, in a supercell of 90 atoms whose images lie 10.0 Å apart. There, at one mean-value k-point, away from Γ, VASP relaxed 13 defect structures with PBEsol, and then, with r²SCAN, the best at each charge that the defect held. A relaxation stops, often at its first step in the second functional, once it is predicted to gain under 4 meV more in the first or 8 meV in the second, and that gain is counted. One that runs out of steps may have up to 50 meV left. The size correction (after Kumagai and Oba) uses a static permittivity of 4.6 to 5.8 by axis. Of three sites it is on the one that is lowest at a charge of +1, by 0.13 and 1.40 eV in PBEsol. Its other charges were started only there, and on another site its levels may differ. Of the nine sites that O has, only three were calculated.", "Aligned by the mean electrostatic potential, HSE06's valence-band top lies 0.85 eV below r²SCAN's, and its conduction-band bottom 0.33 eV above r²SCAN's, whose gap is 6.02 eV with the supercell's settings. Unless it is said below, a deep level stays put while those edges move, so its depth changes by that edge's shift.", "The level (+1/−1) takes more than one electron at once (negative U), and there the charge 0 lies 0.12 eV higher.", "At a charge of +1, it has 1 P at 2.01 Å and 2 Na at 2.55 to 2.66 Å, where O had 1 P at 1.48 Å and 2 Na at 2.26 to 2.30 Å, and lies 0.3 Å off the site. At a charge of −1, it has 3 Na at 2.45 to 2.74 Å, 3 P at 2.59 to 2.96 Å and 4 O at 2.84 to 2.98 Å, where O had 1 P at 1.48 Å, 2 Na at 2.26 to 2.30 Å and 1 O at 2.57 Å, and lies 1.3 Å off the site, and one O atom has moved 0.8 Å away from the defect's site.", "At a charge of −1 the defect can capture a hole from the valence-band top, which frees 4.28 eV. The atoms then move, by 3.5 amu^½ Å in mass-weighted distance, and give 1.83 eV to phonons, so the emission peaks at 2.45 eV. Of that relaxation, 0.43 eV is the correction for the cell's size, mostly for the ions' polarisation beyond it. The motion and its forces are only those within the cell. By the forces that set off that motion, the phonons' mean energy is 65 meV, and so the Huang–Rhys factor is 28. That makes the band 0.81 eV wide at half its height in the cold, and 0.88 eV at 300 K. The two states' parabolas cross 0.82 eV up, which is the classical barrier to capture without light. Any error in HSE06's gap passes into these energies. This capture is at the level (0/−1), 4.28 eV above the valence-band top and 2.92 eV below the conduction-band bottom. That isn't among the levels above, since the state at a charge of 0 misses being stable by 0.12 eV where it comes nearest. In that state, with one unpaired electron and 69% of the atoms' spin on one P and one Cl, it has 1 P at 2.33 Å and 3 Na at 2.50 to 3.00 Å, where O had 1 P at 1.48 Å and 2 Na at 2.26 to 2.30 Å, and lies 1.0 Å off the site. Stiff modes rule the phonons' mean energy, so the Huang–Rhys factor is a lower bound. The hole is taken from its band's edge, though by this method it first traps itself in this crystal, by 1.30 eV, which would lower the zero-phonon line by as much. In our tests in GaN, this method's emission peaks were 0.15 to 0.9 eV too low.", "Cl₂ and O₂ are taken as no richer than at 1000 K and 1 bar, and all else is at 0 K. With the Fermi level less than 1.90 eV above the valence-band top, or less than 0.30 eV below the conduction-band bottom, its energy is below zero, so it would form until it had pushed the Fermi level back. The supercell's shape and volume were held, and the strain around this Cl reaches its images, so the formation energies may be too high or too low.", "Only the nearest neighbours are listed, so longer bonds may be left out. HSE06 often makes so wide a gap too narrow, by a few tenths of an eV or, in the widest, by over 2 eV, so levels may lie further from one edge or both than is given, and one just inside the true gap may be missed. The edges' error also passes into the formation energies of charged states, and of those with a shallow or localised carrier."], "on_the_method": {"known_error": "Twenty donors' levels were 0.15 eV from measured ones on average, but the seven deeper than 0.1 eV were 0.4 off and the worst 1.4; formation energies were 0.5 eV off for Schottky and Frenkel pairs, nearly all in halides, and a like calculation of neutral oxygen vacancies was 0.8 eV off."}}, "run_times": {"this_property": ["Our DFT code, r²SCAN single point (30 atoms, 24 k-points): 26 s on 4 vCPUs (Intel Xeon Platinum 8259CL).", "Our DFT code, HSE06 single point with band energies (30 atoms, 18 k-points, bands at 1 k-point): 1.8 min on 16 vCPUs (AMD EPYC).", "Our DFT code, r²SCAN single point with band energies (30 atoms, 48 k-points, bands at 4 k-points): 10 s on 16 vCPUs (AMD EPYC).", "Our DFT code, r²SCAN DFPT Γ-point phonons, permittivity and Born charges with their ground state (30 atoms, 24 k-points, further k-points of its own for the field's response): 53 s on 16 vCPUs (AMD EPYC).", "pydefect, finite-size charge corrections, 13 runs: 2 to 4 s each on 4 vCPUs (AMD EPYC), summing to 36 s.", "Its runs, timed or not, include those on the perfect crystal, and any on an element, but not those behind its hull of competing phases."]}}